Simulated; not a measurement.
{"fragment": "CH3", "formula": "CH3", "covered_by": "(Cp)*, 6 in the cell, or 3.6 a nm²", "abbreviations": {"Cp": "cyclopentadienyl, C5H5"}, "face": "tetragonal MoSi₂(112)", "about": "Part of a network of reactions for the thermal atomic layer deposition of MoSi2 on itself. The slab was cut from the crystal at rev-vdW-DF2's lattice (a = 3.215, c = 7.867 Å), and is 8.3 Å thick, with its lowest 57% of atoms held and Si outermost. In rev-vdW-DF2 it had the lowest surface energy of 19 endings of 9 low-index faces that aren't polar, each in its smallest cell, at chemical potentials midway between those of the film's equilibria with its two neighbouring solids. In rev-vdW-DF2's tests of this slab with Cl, CO and an adatom, a finer k-mesh than the energies' moved an energy of adsorption by up to 0.02 eV (1.8%), a wider cell (where the site was the same) by 0.03 eV (2.3%), and more held layers by 0.09 eV (7.4%), where the percentages are of those energies' mean size. Its outer atoms shift off their symmetric places, in patterns that lie within 0.02 eV a cell of one another. The film is taken to be this form of the crystal, though it may grow in another, or be amorphous.", "method": "Plane-wave PAW DFT in our DFT code. rev-vdW-DF2 made the structures and vibrations, from starts that learned potentials proposed, and r²SCAN+rVV10, optB88-vdW and RPBE are single points on those structures. optB88-vdW is close kin to rev-vdW-DF2, so their agreement shows little. RPBE has no dispersion, so it binds large fragments too weakly, to the slab and to each other. A star marks what is adsorbed. Energies are electronic, with no zero-point energy unless they say so. PET-MAD ran with D3 dispersion. The slab is Mo32Si80, with its lowest 64 atoms held, in a cell of 1.65 nm² by 25 Å, with a dipole correction. Its k-mesh is 2×2 shifted for structures and 2×2 shifted for energies, which are extrapolated from a Gaussian smearing of 0.2 eV. Each energy had a search for lower electronic states. rev-vdW-DF2's also tested for a magnet, and the other methods have spin only where it found one. In a bond or a structure the slab's atoms are marked (s) and the layer's (l), and z is from the slab's highest atom under the layer alone. Atoms count as bonded within 1.22 times the sum of their covalent radii plus 0.1 Å, and hollows of different stacking aren't told apart. Wavenumbers are with the slab held still, so by the reduced mass the stretch of a bond to one of its atoms is too low, by up to about half where that atom is much the lighter. The layer is held still too, so the stretch of a heavy atom's bond to one of its light atoms can be several times too low. The layer's copies are spectators, and whatever the equation names is added to them. Every structure has that same count, which stay whole on the slab but are arranged anew, and its energy is taken against the layer alone, as its own search arranged it, which needn't be the lowest way. What is added can squeeze the spectators into the rest of a small cell, which can cost more than on a wide face at this coverage. Only a metal atom that is added, bare or in a complex, may bond to spectators, and not if one of its ligands is their like. Any other bond to one counts as another species, and so as another step. Whether such a layer would form, or last at a process's temperature, isn't tested here.", "the_layer_alone_in_rev-vdW-DF2": {"copies_by_their_bonds": {"C to 1 Si": 6}}, "known_errors": ["Against 9 binding energies of H, O and small molecules on Ru, Rh and Ir, derived from measurements, the mean absolute error was 0.33 eV (29% of the mean size) in rev-vdW-DF2, 0.49 (43%) in r²SCAN+rVV10, 0.33 (29%) in optB88-vdW and 0.29 (25%) in RPBE. In rev-vdW-DF2, all of them were too strong. RPBE's error is mostly that of NH₃ and two alkanes, which it binds too weakly or not at all. In rev-vdW-DF2, 7 differences between them of over 0.2 eV (0.61 on average) were 25% off, and 100% had the right sign. So rev-vdW-DF2 missed our pass mark (0.2 eV and 25%, with differences under 50% off and 85% right in sign). Trends between faces are barely tested. No measured case had a halogen, a precursor or a large ligand, or was on Mo or a compound.", "That check is of clean faces. Among spectators only two values were checked, water's binding among O on Ru and CO's barrier to burning among O on Rh (with 0.44 of a layer, against the measured 0.5), and the mean absolute error was 0.18 eV (20% of the mean size) in rev-vdW-DF2, 0.33 (37%) in r²SCAN+rVV10, 0.18 (21%) in optB88-vdW and 0.27 (30%) in RPBE. These are too few for a pass.", "A lower arrangement may exist. A fragment that is no step's reactant has seldom had such a start.", "Of 161 random states and tops on covered faces, a search twice as long from another seed found one lower by over 0.1 eV for 29 (18%), by 1.12 eV at most, and only a higher one for 25. It found one for 1 of the 2 that had none.", "In 14 random cases with no spin in the narrower cells, VASP's r²SCAN+rVV10 gave the saddles' heights over their two ends within 0.008 eV of this program's on average (1.0% of their mean size), and 0.04 eV at worst."], "search": "The learned potential PET-MAD relaxed 72 starts, and then 32 changes to the lowest. Some were set aside, as it bonded to a spectator (23 starts); a spectator rose out of contact with the slab (1 start); one of the slab's atoms left its site (1 start). Another learned potential relaxed the lowest again. DFT relaxed 4 of the proposed structures.", "reaction": "CH3(g) → CH3*", "its_energy_eV": {"covered": {"rev-vdW-DF2": -2.29, "r²SCAN+rVV10": -2.22, "optB88-vdW": -2.32, "RPBE": -1.66, "range": "0.66 eV, 31% of their mean size (0.10 eV without RPBE)", "signs": "agree"}, "clean": {"rev-vdW-DF2": -2.84, "r²SCAN+rVV10": -2.8, "optB88-vdW": -2.82, "RPBE": -2.48}}, "rise_from_the_clean_face_eV": {"rev-vdW-DF2": 0.54, "r²SCAN+rVV10": 0.58, "optB88-vdW": 0.5, "RPBE": 0.82, "range": "0.32 eV, 52% of their mean size (0.08 eV without RPBE)", "signs": "agree"}, "in_rev-vdW-DF2": {"bonded": "C to 1 Si", "bonded_on_the_clean_face": "C to 1 Si", "bonds_to_the_slab_Å": {"C1–Si(s)": [1.9]}, "own_bonds_Å": {"C1–H2": 1.1, "C1–H3": 1.1, "C1–H4": 1.1}, "bader_charge_e": -0.64, "bader_charges_e": {"C1": -0.68, "H2": 0.02, "H3": 0.02, "H4": 0.01}, "work_function_eV": {"the_layer_alone": 4.54, "with_it": 4.55}, "to_the_nearest_spectators_Å": ["H3–H(l) 2.13", "H2–H(l) 2.19", "H2–H(l) 2.22"], "structure_Å": "C1 0.00 0.00 1.89; H2 0.44 -0.98 2.10; H3 -0.91 0.09 2.49; H4 0.72 0.78 2.18; Si(s) -0.32 0.07 0.01; H(l) -2.68 1.21 2.13; H(l) 1.23 -3.00 1.78; H(l) -0.49 -2.45 3.49"}, "notes": ["Some of the clean face's values are from a cell of another width."], "run_times": ["a search for a fragment's layers with the learned potential PET-MAD (212 atoms): 7,600 s on 16 vCPUs (AMD EPYC).", "anneals by molecular dynamics, and relaxations with a learned potential, and not DFT (172 atoms): 122 s on one shared H100.", "relaxations with a learned potential, and not DFT, 2 runs (172 to 176 atoms): 3 to 4 s each on one shared H100.", "rev-vdW-DF2 relaxation of a slab in our DFT code, 9 runs (172 to 176 atoms): 350 to 1,022 s each on 16 vCPUs (AMD EPYC, Intel Xeon).", "rev-vdW-DF2 single point on a slab in our DFT code, with a search for lower electronic states, 4 runs (172 to 176 atoms): 36 to 472 s each on 16 vCPUs (AMD EPYC, Intel Xeon).", "a search for a fragment's poses with the learned potential PET-MAD (116 atoms): 166 s on 16 vCPUs (Intel Xeon).", "a search for a fragment's poses among spectators with the learned potential PET-MAD (176 atoms): 1,114 s on 16 vCPUs (Intel Xeon).", "r²SCAN+rVV10 single point on a slab in our DFT code, with a search for lower electronic states, 2 runs (172 to 176 atoms): 180 to 194 s each on 16 vCPUs (Intel Xeon).", "optB88-vdW single point on a slab in our DFT code, with a search for lower electronic states, 2 runs (172 to 176 atoms): 43 to 87 s each on 16 vCPUs (AMD EPYC, Intel Xeon).", "RPBE single point on a slab in our DFT code, with a search for lower electronic states, 2 runs (172 to 176 atoms): 29 to 44 s each on 16 vCPUs (AMD EPYC).", "rev-vdW-DF2 force constants of an adsorbate by finite differences in our DFT code (176 atoms): 1,854 s on 16 vCPUs (Intel Xeon)."]}